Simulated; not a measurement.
{"formula": "PtAsS", "space_group": "Pca2_1", "property": "plasma frequency and Fermi velocity", "method": {"name": "r²SCAN", "program": "The DFT code and BoltzTraP2 26.3.1", "known_error": "In our tests on 28 metals, its plasma frequencies missed the measured ones by 13% in the median and were mostly too high, most of all in the magnets Fe and FeSn, at 1.7 and 2.6 times the measured."}, "notes": ["BoltzTraP2 interpolated the bands from 1088 irreducible k-points. The sums over the Fermi surface are at 300 K, without spin–orbit coupling. The plasma frequency is Drude's, unscreened. All electrons are taken to have one mean free path λ, which isn't calculated. Correlations that make electrons heavier are left out."], "caution": "The crystal's structure or ground state is in some doubt; see the notes after the results.", "structure": {"cell": {"a": 5.919, "b": 5.914, "c": 6.156}, "sites": [["Pt", "4a", -0.0034, 0.2481, 0], ["As", "4a", 0.1123, 0.8644, 0.1201], ["S", "4a", 0.1151, 0.3632, 0.4097]], "relaxed_in": "r²SCAN", "starting_structure": "a calculated one from the Alexandria database"}, "values": {"plasma_frequency_eV": 2.98, "rms_fermi_velocity_1e5_m_per_s": 3.78, "resistivity_times_mean_free_path_1e-16_ohm_m2": 23.2, "lowest_plasma_frequency_eV": 2.37, "highest_plasma_frequency_eV": 3.69, "resistivity_times_mean_free_path_along_best_axis_1e-16_ohm_m2": 17.5, "resistivity_times_mean_free_path_along_worst_axis_1e-16_ohm_m2": 32.3}, "ground_state": {"method": "r²SCAN", "program": "dft", "energy_above_hull_meV_per_atom": 79, "magnetic_order": "none"}, "notes_on_the_results": {"notes": ["The plasma frequency is 3.69 eV along c, 2.74 along b and 2.37 along a, with a root mean square of 2.98. On their own k-mesh, these sums have 0.43 states per eV and atom at the Fermi level.", "The resistivity times λ is 17.5 × 10⁻¹⁶ Ω m² along c, 24.2 along b and 32.3 along a, with a harmonic mean of 23.2.", "The remaining notes are on the crystal's structure and ground state.", "Another structure of this formula, one from the Materials Project in space group P2_13, lies 7 meV per atom below the crystal."]}, "run_times": {"this_property": ["r²SCAN single point with band energies, 7 runs (12 atoms, 200 k-points): from 17 s (bands at 75 k-points) to 42 s (bands at 1,088 k-points) on 16 vCPUs, summing to 3.2 min.", "BoltzTraP2, band interpolation and Boltzmann transport, 4 runs (12 atoms, 4 bands): from 4 s (75 irreducible k-points) to 10 s (1,088 irreducible k-points) on 4 vCPUs (AMD EPYC), summing to 23 s.", "Together these used 53 vCPU-minutes."]}}